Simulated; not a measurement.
{"formula": "La6GeSe2S3", "space_group": "C2/m", "property": "electric field gradients and quadrupole couplings", "method": {"name": "r²SCAN+rVV10", "program": "dft", "known_error": "In our tests on 74 crystals, 83 quadrupole couplings of various elements lay typically 10% from the measured ones, and within 25% four times in five, though small ones can be far off."}, "notes": ["The gradients are for atoms at rest. Vzz is the tensor's principal value of largest size. A coupling is the size of eQVzz/h, for the isotope's tabulated quadrupole moment Q (Stone, IAEA, INDC(NDS)-0833, 2021). A site's number counts its element's sites in the structure's order."], "caution": "Some of these results are doubtful; see the notes after them.", "values": {"sites": {"La1": {"Vzz_1e21_V_per_m2": 0.64, "asymmetry": 0.29, "Vzz_axis": "at 84° to its shortest bond (to S)", "isotope": "139La", "quadrupole_coupling_size_MHz": 3.21, "highest_NQR_line_MHz": 0.682}, "La2": {"Vzz_1e21_V_per_m2": -5.88, "asymmetry": 0.03, "Vzz_axis": "along its bonds to Ge and S", "isotope": "139La", "quadrupole_coupling_size_MHz": 29.3, "highest_NQR_line_MHz": 6.27}, "La3": {"Vzz_1e21_V_per_m2": 6.06, "asymmetry": 0.25, "Vzz_axis": "along its bonds to S and Se", "isotope": "139La", "quadrupole_coupling_size_MHz": 30.2, "highest_NQR_line_MHz": 6.43}, "Ge": {"Vzz_1e21_V_per_m2": 0.83, "asymmetry": 0.44, "isotope": "73Ge", "quadrupole_coupling_size_MHz": 3.92, "highest_NQR_line_MHz": 0.643}, "Se": {"Vzz_1e21_V_per_m2": -1.27, "asymmetry": 0.57}, "S1": {"Vzz_1e21_V_per_m2": 0.9, "asymmetry": 0.19, "isotope": "33S", "quadrupole_coupling_size_MHz": 1.51, "highest_NQR_line_MHz": 0.758}, "S2": {"Vzz_1e21_V_per_m2": -0.51, "asymmetry": 0.82, "isotope": "33S", "quadrupole_coupling_size_MHz": 0.851, "highest_NQR_line_MHz": 0.471}}}, "structure": {"cell": {"a": 18.5, "b": 4.26, "c": 8.479, "beta": 103.05}, "sites": [["La", "4i", 0.1619, 0, 0.5907], ["La", "4i", 0.1661, 0, 0.0744], ["La", "4i", 0.4984, 0, 0.2498], ["Ge", "2a", 0, 0, 0], ["Se", "4i", 0.3309, 0, 0.6634], ["S", "2c", 0, 0, 0.5], ["S", "4i", 0.3328, 0, 0.1681]], "relaxed_in": "r²SCAN+rVV10", "starting_structure": "a calculated one from the Alexandria database"}, "ground_state": {"method": "r²SCAN+rVV10", "program": "dft", "energy_above_hull_meV_per_atom": 17, "magnetic_order": "none"}, "notes_on_the_results": {"notes": ["At La1, a coarser mesh of k-points changes the gradient by 17%.", "At Ge, Se, S1 and S2, a coarser mesh of k-points may change the gradient by up to a quarter, or by 0.04 × 10²¹ V/m² where it is small.", "Where the asymmetry is near 1, Vzz's sign and axis say little."]}, "run_times": {"this_property": ["r²SCAN+rVV10 single point with electric field gradients, 2 runs (12 atoms): 21 s (288 k-points) and 38 s (648 k-points) on 16 vCPUs (Intel Xeon)."]}}